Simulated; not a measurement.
{"formula": "Ca3Ga2O6", "space_group": "I4/mmm", "property": "surface energy and band edges", "of": {"face": "(1 0 1)", "termination": "GaO, with O at 0.40 Å beneath it as cut"}, "method": {"name": "r²SCAN on a slab, with HSE06 for the band edges that are marked so", "program": "dft", "known_error": "In our tests on ten faces, ionisation energies were on average 0.4 eV off in HSE06 and 0.8 in r²SCAN, and up to 1.1 and 1.7 too low (MgO), and seven faces' affinities 0.3 and 0.4 eV off on average, and up to 0.9 and 1.2; the surface energy is untested."}, "notes": ["The band edges are the crystal's own, and leave out the face's states in the gap.", "The cut breaks 22.0 Ca–O (2.44 to 2.68 Å) and 5.5 Ga–O (1.92 Å) bonds per nm², for the two new faces together.", "The slab is bare and stoichiometric. A learned potential (PET-OMat) chose its cut and starting positions, from which r²SCAN relaxed it, with its middle held. A reconstruction may have been missed.", "The remaining notes are on the crystal's structure and ground state.", "The gap in r²SCAN is typically 20 to 30% too narrow, by our tests."], "values": {"surface_energy_J_per_m2": 0.87, "ionisation_energy_eV": 5.1, "electron_affinity_eV": 2.86, "ionisation_energy_hse06_eV": 5.79, "electron_affinity_hse06_eV": 2.49, "gap_at_face_eV": 2.1, "empty_surface_states_below_conduction_bottom_eV": 0.13, "tensile_surface_stress_averaged_over_directions_N_per_m": 2.0, "outer_atoms_move_out_from_slab_middle_A": {"Ga": -0.19, "O": 0.09}}, "structure": {"cell": {"a": 3.766, "c": 18.958}, "sites": [["Ca", "2a", 0, 0, 0], ["Ca", "4e", 0, 0, 0.1821], ["Ga", "4e", 0, 0, 0.3977], ["O", "4e", 0, 0, 0.2999], ["O", "8g", 0, 0.5, 0.0818]], "relaxed_in": "r²SCAN", "starting_structure": "a calculated one from the Open Quantum Materials Database", "slab": {"atoms": 55, "thickness_A": 18.5, "surface_cell": {"a": 3.77, "b": 9.85, "gamma": 101.0}}}, "ground_state": {"method": "r²SCAN", "program": "dft", "energy_above_hull_meV_per_atom": 68, "magnetic_order": "none"}, "run_times": {"this_property": ["The learned potential PET-OMat, first guess at the structure, which DFT may not use (11 atoms): 10 s on 4 vCPUs (Intel Xeon).", "The learned potential PET-OMat, screening and relaxations of candidate slabs, 3 runs (at most 128 atoms): from 75 s (1 face) to 8.6 min (13 faces) on 16 vCPUs (AMD EPYC), summing to 12 min.", "r²SCAN relaxation in a fixed cell, 6 runs (cell with vacuum): from 18 s (33 atoms, 10 k-points, 6 steps) to 75 s (66 atoms, 10 k-points, 9 steps) on 16 vCPUs (AMD EPYC), summing to 3.9 min.", "r²SCAN single point, 9 runs: from 16 s (33 atoms, 18 k-points, cell with vacuum) to 4.2 min (66 atoms, 75 k-points, cell with vacuum) on 16 vCPUs (AMD EPYC), summing to 8.1 min.", "r²SCAN single point, 3 runs: from 12 s (11 atoms, 96 k-points) to 36 s (44 atoms, 8 k-points, cell with vacuum) on 4 vCPUs (AMD EPYC), summing to 76 s.", "r²SCAN single point, 2 runs: 16 s (22 atoms, 54 k-points) and 20 s (11 atoms, 126 k-points) on 4 vCPUs.", "r²SCAN single point with band energies, 3 runs (cell with vacuum): from 60 s (55 atoms, 18 k-points, bands at 24 k-points) to 95 s (66 atoms, 12 k-points, bands at 24 k-points) on 16 vCPUs (AMD EPYC), summing to 4.0 min.", "r²SCAN single point with band energies, 2 runs (11 atoms, bands at 1 k-point): 6 s (64 k-points) and 7 s (72 k-points) on 4 vCPUs (AMD EPYC).", "HSE06 single point with band energies (11 atoms, 72 k-points, bands at 1 k-point): 9 s on 16 vCPUs (AMD EPYC).", "HSE06 single point, 2 runs (8 k-points, cell with vacuum): 51 s (33 atoms) and 75 s (44 atoms) on 16 vCPUs (AMD EPYC).", "Together these used 8.3 vCPU-hours.", "These runs were for 3 cuts of its faces together."]}}